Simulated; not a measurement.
{"formula": "La4ON3", "space_group": "Cmmm", "property": "Bader charges", "method": {"name": "r²SCAN, with Bader's analysis of the density", "program": "our DFT code", "known_error": "In our tests on over 100 crystals, our DFT code's and VASP's mean charges of an element differed by 0.01 e in the median, and by about 0.3 e at most, in perchlorates, where our DFT code's match a calculation with all the electrons."}, "notes": ["A Bader charge is not an oxidation state: in a salt it's usually smaller, and in an alloy it also counts how the atoms share the space.", "Our own script averages the atoms' charges, and gives any maximum of the density on a bond between two like atoms of a non-metal or metalloid to those atoms.", "Electrons between the atoms, as in an electride, count as an atom's unless the density has a maximum there."], "structure": {"cell": {"a": 7.446, "b": 10.503, "c": 3.722}, "sites": [["La", "4g", 0.2457, 0, 0], ["La", "4j", 0, 0.249, 0.5], ["O", "2c", 0.5, 0, 0.5], ["N", "2d", 0, 0, 0.5], ["N", "4e", 0.25, 0.25, 0]], "relaxed_in": "r²SCAN", "starting_structure": "a calculated one from the Alexandria database"}, "values": {"mean_charges_e": {"La": 1.74, "O": -1.46, "N": -1.84}, "mean_basin_volumes_Å3": {"La": 20.2, "O": 14.7, "N": 16.7}}, "ground_state": {"method": "r²SCAN", "program": "our DFT code", "energy_above_hull_meV_per_atom": 0, "magnetic_order": "none"}, "run_times": {"this_property": ["Our DFT code, r²SCAN single point with Bader charges (8 atoms, 600 k-points): 22 s on 4 vCPUs (AMD EPYC)."]}}